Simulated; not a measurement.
{"material": "amorphous Si₆₉Ge₃₁ oxide", "nominal_atomic_percent": {"Ge": 10.33, "O": 66.67, "Si": 23.0}, "how_its_cells_were_made": "The learned potential PET-MAD-S 1.6 cooled 6 melts of about 100 atoms (starting temperature 4000 to 4500 K) at 88 to 99 K/ps, with its pressure corrected to DFT's, to 45% of their starting temperature, and then to 300 K in a few ps. VASP, in r²SCAN+rVV10 without spin, then relaxed each glass's atoms and volume at 0 K. Springs kept the hot anions from pairing. So fast a quench leaves more disorder than a real glass has, and the composition may really crystallise or unmix.", "cell": "Number 5 of 6. One cell's values scatter about the glass's.", "atoms_in_the_cell": {"Ge": 11, "O": 68, "Si": 23}, "structure": {"method": "A learned potential's quench, last relaxed in r²SCAN+rVV10 by our DFT code.", "cubic_cell_side_angstrom": 11.403, "positions_angstrom": {"Ge": [[3.81, 0.65, 6.22], [3.54, 1.59, 1.37], [5.64, 1.21, 8.69], [6.62, 8.88, 7.29], [4.76, 2.69, 3.96], [1.3, 11.09, 0.36], [1.39, 2.71, 6.38], [0.94, 7.18, 10.21], [6.01, 11.32, 0.36], [2.08, 5.04, 8.34], [9.88, 1.52, 7.4]], "O": [[10.18, 7.18, 1.98], [9.72, 1.18, 9.12], [4.78, 6.49, 6.0], [9.15, 5.53, 6.26], [6.76, 10.21, 6.08], [7.88, 3.96, 4.67], [1.48, 7.65, 2.81], [2.96, 10.74, 5.43], [4.58, 0.16, 7.74], [10.49, 3.84, 4.78], [8.75, 2.04, 3.16], [5.52, 5.97, 3.57], [1.54, 8.38, 9.13], [5.07, 2.82, 9.0], [7.54, 9.98, 8.36], [1.34, 4.38, 6.91], [10.76, 7.54, 10.78], [7.79, 7.13, 3.02], [3.53, 2.71, 2.7], [2.93, 6.06, 4.24], [4.92, 0.57, 1.54], [7.04, 1.16, 7.64], [2.64, 3.7, 9.26], [10.05, 0.21, 1.93], [11.27, 2.57, 2.57], [10.2, 7.78, 6.86], [0.77, 9.56, 1.06], [4.87, 1.28, 4.97], [4.46, 4.05, 5.0], [4.48, 4.68, 10.86], [8.21, 4.27, 1.96], [0.05, 0.71, 11.09], [6.19, 5.86, 1.1], [11.19, 10.36, 9.19], [2.21, 10.67, 10.31], [3.32, 6.27, 8.15], [5.6, 8.18, 2.09], [8.2, 4.35, 10.59], [2.83, 8.25, 6.4], [1.91, 10.43, 7.66], [2.11, 0.62, 1.56], [0.81, 5.71, 9.31], [10.29, 5.07, 0.51], [6.41, 6.12, 9.84], [8.44, 6.83, 11.32], [8.8, 9.33, 1.99], [9.13, 0.13, 6.63], [4.51, 7.33, 11.2], [5.05, 8.34, 7.81], [0.16, 1.63, 6.99], [0.83, 4.98, 3.16], [9.51, 2.48, 0.64], [2.88, 1.98, 6.85], [0.59, 9.34, 5.61], [7.49, 0.04, 1.25], [6.21, 2.86, 3.01], [9.83, 8.37, 4.3], [3.27, 9.05, 1.37], [8.86, 6.28, 8.75], [9.12, 3.01, 6.9], [9.31, 10.61, 11.01], [1.81, 7.13, 0.31], [1.43, 2.8, 4.64], [0.45, 6.79, 5.02], [3.57, 2.23, 11.16], [7.54, 7.49, 6.83], [6.2, 0.73, 10.26], [5.47, 9.73, 11.36]], "Si": [[10.96, 8.08, 5.44], [9.03, 4.03, 0.56], [6.33, 6.78, 2.44], [3.97, 7.34, 7.11], [7.64, 11.13, 7.14], [8.92, 10.71, 1.18], [3.98, 3.36, 10.08], [7.99, 5.89, 10.06], [7.74, 3.3, 3.2], [9.16, 4.05, 5.66], [9.14, 8.03, 2.88], [1.81, 8.34, 1.4], [4.71, 8.59, 0.8], [5.38, 5.98, 11.1], [4.42, 5.64, 4.68], [0.31, 3.57, 3.76], [1.42, 6.36, 3.79], [8.95, 6.79, 7.21], [9.93, 1.81, 2.07], [10.36, 0.04, 10.08], [1.36, 9.99, 9.1], [9.96, 6.67, 0.47], [2.05, 9.66, 6.25]]}}, "density": {"method": "The volume that VASP's r²SCAN+rVV10 gave after the learned potential's quench.", "known_error": "It was 4% from the measured density (root mean square) in 45 oxide glasses and dense films.", "g_per_cm3": 2.84}, "thermal_conductivity": {"method": "Calculated by the harmonic theory of Allen and Feldman, in r²SCAN+rVV10 without spin, by our plane-wave PAW DFT code. That relaxed the cell's atoms again at its volume, to 0.003 eV/Å, and found its force constants by perturbation theory, at 500 eV and Γ. They were interpolated to 4×4×4 wavevectors, with the long-ranged forces of the Born charges. A mode's diffusivity sums its couplings to the others by the heat flux, and we gave that sum's delta function a Gaussian's standard deviation of 1.4 meV, which is four spacings of the lower half of the modes. The modes have Bose–Einstein statistics, and the structure is frozen at every temperature. Anharmonicity, the long free paths of sound waves, any electrons' heat and a film's interfaces are left out.", "known_error": "It usually reads low, and it failed its check on films. For about 55 bulk oxide glasses at room temperature, it gave a median 0.8 of the measured value, and 0.65 to 1.1 for eight in ten. About a quarter of those were measured as diffusivities, which we multiplied by our own heat capacities. For 19 oxide and nitride films the median was 0.8 too, but that range was 0.5 to 1.6, and it predicted the changes between one laboratory's films no better than assuming none. In–Zn and In–Ga–Zn oxides read 0.45 to 0.75, and no oxide of Hf or Zr could be checked. Other temperatures are nearly unchecked, and the cold values can be much lower still, as Si₃N₄'s was at 100 K.", "at_300_k_w_per_m_k": 0.786, "along_x_y_and_z_at_300_k_w_per_m_k": [0.804, 0.818, 0.736], "by_temperature_w_per_m_k": {"100 K": 0.456, "150 K": 0.594, "200 K": 0.681, "250 K": 0.741, "300 K": 0.786, "400 K": 0.848, "500 K": 0.887, "600 K": 0.913}}, "dielectric_response": {"method": "Perturbation theory in r²SCAN+rVV10 by our DFT code, on a shifted 2×2×2 mesh, with the ions' part from the harmonic modes at Γ. One soft mode can dominate that part in a cell.", "known_error": "These weren't themselves checked against measurements. In 356 oxide cells both constants were a median 2% above those of a method in VASP, whose static constant erred by about 25% against measured oxides. That one was 1.6 to 1.8 times too high for five of nine films with much La or Zr, and only 0.4 to 0.6 of the four highest measured constants, those of Nb₂O₅, SrTa₂O₆, LaLuO₃ and a bismuth borate.", "electronic_dielectric_constant": 2.36, "static_dielectric_constant": 4.39, "mean_born_charges_e": {"Ge": 3.23, "O": -1.62, "Si": 3.25}}, "run_times": ["r²SCAN+rVV10 relaxation, perturbation theory with a field and Allen–Feldman sums in our DFT code (102 atoms): 516 s on 16 vCPUs (AMD EPYC)."]}